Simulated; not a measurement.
{"formula": "Cs2NpO2(SO4)2", "space_group": "P2_1/c", "property": "refractive index and optical absorption", "method": {"name": "r²SCAN by independent particles, moved to HSE06's gap, without excitons, local fields, phonons or spin–orbit coupling", "program": "dft", "known_error": "We have no test on magnets, and in our tests on 54 other crystals with direct gaps over 1.2 eV, it missed the refractive index measured below the gap by 3% on average."}, "notes": ["Spin–orbit coupling, which is left out, splits a partly filled f shell, and may change the gap and this spectrum markedly.", "The onsets share the error of HSE06's gap. We have no test on such magnets, and in our tests on four magnetic dioxides of actinides HSE06 missed the measured gap by 0.3 eV on average.", "The remaining notes are on the crystal's structure and ground state.", "A partly filled 5f shell has several states in r²SCAN, and a calculation can end in one that is up to 0.1 eV per atom above the lowest, with another gap and another ranking of the magnetic orders.", "The ground state's moments on neptunium are the spins alone, without the orbital moments that spin–orbit coupling brings. The real moments on neptunium, and their order, may be quite different, or they may vanish.", "r²SCAN puts the filled 5f levels of neptunium too high and the empty ones too low, so the real gap may be much wider than r²SCAN's, as it was by 1.5 to 2 eV in our tests of three dioxides.", "With spin–orbit coupling a gap in r²SCAN is usually too narrow, so it needn't be nearer the real one than the gap without.", "r²SCAN can choose the wrong magnetic order, or give one to a crystal that really has none."], "caution": "Some of these results are doubtful; see the notes after them.", "values": {"refractive_index_at_long_wavelengths": 1.64, "electronic_permittivity": 2.71, "refractive_index_at_589_nm": 1.67, "refractive_index_at_589_nm_by_polarisation": {"at 49° from c": 1.66, "along b": 1.67, "at 18° from a": 1.69}, "birefringence_at_long_wavelengths": 0.037, "birefringence_at_589_nm": 0.029, "abbe_number": 32, "onset_of_direct_absorption_at_1_per_μm_eV": 4.04, "onset_above_band_gap_eV": 0.6, "onset_of_direct_absorption_at_10_per_μm_eV": 4.26, "direct_absorption_at_589_nm_per_μm": 0, "efficiency_of_an_ideal_solar_cell_0.5_μm_thick_by_direct_absorption_percent": 0.5}, "structure": {"cell": {"a": 10.812, "b": 9.035, "c": 13.049, "beta": 121.09}, "sites": [["Cs", "4e", 0.2117, 0.0993, 0.4305], ["Cs", "4e", 0.2707, 0.5761, 0.301], ["Np", "4e", 0.281, 0.0087, 0.1404], ["S", "4e", 0.0236, 0.7449, 0.4386], ["S", "4e", 0.485, 0.6867, 0.1401], ["O", "4e", 0.0201, 0.2021, 0.6807], ["O", "4e", 0.0938, 0.6436, 0.0316], ["O", "4e", 0.1058, 0.1876, 0.0581], ["O", "4e", 0.123, 0.6134, 0.4665], ["O", "4e", 0.2021, 0.5679, 0.7174], ["O", "4e", 0.3591, 0.0844, 0.0614], ["O", "4e", 0.3586, 0.2241, 0.2822], ["O", "4e", 0.4004, 0.7131, 0.6726], ["O", "4e", 0.4347, 0.6967, 0.0138], ["O", "4e", 0.4725, 0.5338, 0.1772]], "relaxed_in": "r²SCAN", "starting_structure": "a calculated one from the Materials Project"}, "ground_state": {"method": "r²SCAN", "program": "dft", "energy_above_hull_meV_per_atom": 0, "magnetic_order": "ferromagnetic", "kind_of_order_is_decided_in_this_method": false}, "notes_on_the_results": {"notes": ["Every transition is moved up by 2.16 eV, which makes the least direct gap 3.45 eV, as in HSE06. That is also its band gap.", "The transition across r²SCAN's least direct gap, at Γ, is forbidden or nearly so: its Kane energy 2|p|²/m is under 0.01 eV. No transition at that point up to 3.0 eV higher has a mean Kane energy of 1 eV.", "Direct absorption that is under 1 per μm, but can still matter in a thick piece, begins at the least direct gap of 3.45 eV.", "Some polarisation reaches 1 per μm at 3.63 eV, but from 3.85 to 4.02 eV none does, and only at 4.10 eV do they all. The first polarisation lies at 47° from a and the last at 4° from c, 70° apart. In between, the strongest absorption falls back to 0.00 per μm, at 3.96 eV.", "Up to 10 eV, the mean ε₂, smoothed by 0.1 eV, has peaks of 1.3 at 4.8 eV, 0.45 at 5.6 eV, 0.52 at 6.6 eV and 1.1 at 9.6 eV.", "The shift exceeds the gap that it corrects, so the strength of the absorption near the edge is uncertain. Where that absorption is strong, the index is uncertain too, even at long wavelengths. In a magnet one shift for all transitions is crude, and those within an ion's own shell, which colour many such crystals, are missing. With Np, spin–orbit coupling could lower the edge by anything from almost nothing to about 1.2 eV, and no value from this spectrum is corrected for that. If p, d or f levels of Np form a band edge, spin–orbit coupling mixes them, which can brighten a weak or forbidden transition, though not one that parity forbids, and can shrink the spread between polarisations. r²SCAN misplaces the f levels of Np, so the transitions from or to them are unreliable.", "A weaker band lies below the main absorption, and the onset at 1 per μm may be either's.", "The remaining notes are on the crystal's structure and ground state.", "The magnetic order is undecided, since the lowest states are too close to rank with confidence.", "The ground state's band edges weren't searched for again with spin–orbit coupling, so its gap with that may be too wide."]}, "run_times": {"this_property": ["HSE06 single point with band energies, 2 runs (60 atoms, 6 k-points, bands at 7 k-points, spin-polarised): 32 to 43 min each on 32 vCPUs (AMD EPYC).", "PBEsol+U single point, 2 runs (60 atoms, 4 k-points, spin-polarised): 94 s to 4.8 min each on 4 vCPUs (AMD EPYC).", "PBEsol+U search for the lowest filling of the orbitals (60 atoms, 4 k-points, spin-polarised, light settings): 4.6 min on 16 vCPUs (AMD EPYC).", "r²SCAN single point with independent-particle optics, 2 runs (60 atoms, 36 k-points, spin-polarised): 4.3 min (1 k-point for the optics, 129 empty bands) and 38 min (262 empty bands, k·p interpolation between the k-points) on 16 vCPUs.", "Together these used 53 vCPU-hours."]}}